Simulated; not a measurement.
{"formula": "Ru5Ga6", "space_group": "Immm", "property": "orbital make-up of the electronic states", "method": {"name": "r²SCAN, with Löwdin's projections of the states", "program": "our DFT code", "known_error": "In our tests on 61 crystals, our DFT code and VASP agreed within 0.05 eV on a centre and 1 point on a share nine times in ten, but another choice of orbitals often changes a share by 10 to 60% of itself, and typically moves a centre by 0.1 eV, or by 0.3 for an early metal's d and 0.7 for a metal's p."}, "notes": ["Our DFT code projects the states on free atoms' orbitals, made orthogonal by Löwdin's method, and our own script averages over energy, so counts and shares are approximate.", "A shell's centre is the mean energy of the middle 80% of its filled states, over all its element's atoms, and its marks are the means around their 10% and 90% points. Its count includes its share of the bonds, so a formally empty shell has one too.", "Energies are from the Fermi level, and states are counted down to −12 eV, or −17 for Ga 4s and Ga 4p. A shell may have gaps between its marks, so its centre is a mean and needn't be a level. Weight in a distant band can pull a mark far out, and the centre too.", "Densities of states are of both spins, and are converged to about 5%, except beside narrow peaks and in dips. Those at the Fermi level are averaged over about 0.1 eV, so beside a steep edge they take in its tail.", "The rest of the states lies in shells that aren't named, such as most elements' outer s, or in no orbital, as between the atoms. Most metals' empty p shells aren't projected on, so their neighbours' counts and shares take in part of that weight."], "structure": {"cell": {"a": 4.196, "b": 6.004, "c": 12.551}, "sites": [["Ru", "2a", 0, 0, 0], ["Ru", "4i", 0, 0, 0.3375], ["Ru", "4j", 0.5, 0, 0.1663], ["Ga", "4h", 0, 0.2481, 0.5], ["Ga", "8l", 0, 0.2524, 0.1645]], "relaxed_in": "r²SCAN", "starting_structure": "a calculated one from the Alexandria database"}, "values": {"filled_shells": {"Ru 4d": {"electrons_per_atom": 7.5, "centre_eV": -2.03, "lower_mark_eV": -5.0, "upper_mark_eV": -0.4}, "Ga 4s": {"electrons_per_atom": 1.0, "centre_eV": -7.22, "lower_mark_eV": -9.4, "upper_mark_eV": -4.4}, "Ga 4p": {"electrons_per_atom": 1.9, "centre_eV": -3.83, "lower_mark_eV": -7.9, "upper_mark_eV": -1.1}}, "states_at_the_fermi_level_per_eV_per_atom": 0.64, "mean_states_per_eV_per_atom_in_ranges_from_the_fermi_level": {"−1.5 to 0 eV": 1.13, "−0.3 to 0 eV": 0.96, "0 to 0.3 eV": 0.43, "0 to 1.5 eV": 0.32}, "shares_at_the_fermi_level_percent": {"Ru 4d": 83, "Ga 4p": 13, "Ga 4s": 1, "the rest": 3}, "states_at_the_fermi_level_per_eV_per_atom_of_its_element": {"Ru 4d": 1.16, "Ga 4s": 0.013, "Ga 4p": 0.15}}, "ground_state": {"method": "r²SCAN", "program": "our DFT code", "energy_above_hull_meV_per_atom": 56, "magnetic_order": "none"}, "notes_on_the_results": {"notes": ["Within 1.5 eV of the Fermi level the density of states, per eV and atom and averaged over about 0.1 eV, is highest (1.35) at −0.40 eV. It stays above half of that from −1.88 to −0.03 eV, which reaches beyond those 1.5 eV. Within 1.5 eV of the Fermi level it is lowest (0.17) at +0.65 eV."]}, "run_times": {"this_property": ["Our DFT code, r²SCAN single point with density of states (11 atoms, 9×9×9 k-mesh, 17×17×17 k-mesh for the density of states): 92 s on 16 vCPUs (Intel Xeon)."]}}